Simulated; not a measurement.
{"subject": "Segregation of As in place of Si to the coherent interface of C54 TiSi2(001) with O-terminated α-quartz SiO2(0001)", "series": ["Guests in place of Si at the coherent interface of C54 TiSi2(001) with O-terminated α-quartz SiO2(0001), in which the guest changes", "As in place of Si at the interfaces of TiSi2 (C54), in which the other material or the faces that meet changes"], "method": "Plane-wave PAW r²SCAN, at a cutoff of 540 eV, with no spin–orbit coupling, zero-point energy or entropy. The periodic cell has 108 sites and one guest for every 0.59 nm² of the interface, 8.2 Å from its images. Its size is fixed, and its second interface, whose atoms are held, is 12.8 Å away across the TiSi2. The learned potential PET-MAD proposed forms at the interface from 64 starts. r²SCAN relaxed 7 of those forms, mostly the likeliest to be lowest. The perfect crystal, in a cell of 96 sites, was searched likewise. Throughout, the perfect crystal included, the guest replaces one Si atom. It may prefer another sort of site, which isn't compared here. A guest beside a vacancy wasn't tried, and a large one may lie lower there. Nor was it tried on the sites of the SiO2 or inside that, where it may lie lower. Relaxations ran to 0.015 eV/Å, looser than the program's default, on 6 k-points with a Gaussian smearing of 0.25 eV. Each energy is a single point on 41 k-points, at a smearing of 0.15 eV, with a search for lower electronic states, extrapolated to no smearing. In those the program solves a few k-points and interpolates to the rest, which isn't its default, and the search's trials take a coarser mesh. The other cells' meshes are about as dense. The other methods are such single points on r²SCAN's lowest structures, scaled to their own volume of TiSi2: PBEsol (510 eV, lengths × 0.996) and RPBE (510 eV, lengths × 1.0114). Neighbours are an element's atoms up to 1.25 times as far as its nearest. A segregation energy is a form's energy less that of the guest's lowest form in the perfect crystal, so a negative one means that the interface binds it. Whether the guest would dissolve or precipitate isn't tested.", "known_errors": "In our tests on 6 cases at interfaces, twice the area moved the lowest segregation energy by 0.04 eV on average (8% of the mean size, and at most 0.11 eV), and the change in the work of separation by 0.07 eV on average (8% of the mean size, and at most 0.18 eV). Harder searches on other potentials found a form over 0.05 eV lower, in the bulk or at the interface, in none of 20 random cases, and on the faces in 4 of 20. None of those tests had a compound wire or SiO2. ", "lab_check": "Too few measurements could be compared to pass or fail our segregation energies at interfaces. Against the only one, a loosely measured enthalpy at Al's interface with Al₂O₃, r²SCAN bound the guest too weakly, by 57% of the measured size.", "clean_interface": {"method": "r²SCAN", "surface_cells_of_wire_and_partner": [1, 1], "angle_between_their_shortest_lattice_vectors_deg": 0.1, "wire_strain_percent": 0, "partner_principal_strains_percent": [-2.9, -3.4], "wire_thickness_A": 12.8, "partner_thickness_A": 11.4, "wire_atoms_in_a_full_layer": 9, "wire_atoms_added_at_the_interface": -6, "wires_outer_layers": [{"atoms": 3, "spacing_from_the_partners_first_layer_A": 0.36}, {"atoms": 9, "spacing_from_the_partners_first_layer_A": 2.23}], "pairs_across_the_interface": {"Si-O": {"shortest_A": 1.65, "within_2.12_A": {"pairs_per_nm2": 6.8, "mean_A": 1.7}}, "Si-Si": {"shortest_A": 2.88}, "Ti-O": {"shortest_A": 1.94, "within_2.71_A": {"pairs_per_nm2": 11.9, "mean_A": 2.22}}, "Ti-Si": {"shortest_A": 2.91, "within_3.25_A": {"pairs_per_nm2": 3.4, "mean_A": 3.07}}}, "work_of_separation_J_m2": 6.42, "parted_face": "The faces keep the interface's own arrangement or number of atoms, so they aren't both perfect.", "work_of_adhesion_against_a_perfect_face_J_m2": 6.09, "work_of_parting_one_layer_within_the_wire_J_m2": 3.26, "bonds_that_the_partners_bare_face_formed_A": {"O-O": [1.61, 1.61, 1.61]}, "found_by": "learned potentials' searches over translations and the number of the wire's formula units, with the lowest forms relaxed in r²SCAN. The orientation and termination were chosen, and the interface was kept sharp."}, "in_the_perfect_crystal": [{"form": "in place of Si", "r²SCAN": {"site_without_the_guest": {"neighbours": "5 Si at a mean 2.66 Å and 5 Ti at a mean 2.67 Å", "Voronoi_volume_A3": 13.9}, "guest_to_neighbours_A": {"Ti": [2.54, 2.54, 2.72, 2.72, 2.78], "Si": [2.6, 2.6, 2.72, 2.88, 2.88, 3.21, 3.21, 3.22, 3.22]}, "guest_Voronoi_volume_A3": 14.4, "largest_move_of_the_host_A": 0.09, "guest_Bader_charge_e": -0.95}}], "at_the_interface": [{"form": "in place of Si, 1.4 Å from the plane (the roomiest site)", "such_places_per_nm2": 1.7, "r²SCAN": {"site_without_the_guest": {"neighbours": "4 Si at a mean 2.64 Å and 4 Ti at a mean 2.71 Å", "Voronoi_volume_A3": 18.2}, "guest_to_neighbours_A": {"Si": [2.59, 2.7, 2.75, 2.95], "Ti": [2.63, 2.68, 2.77, 2.8], "O": [3.4, 3.64, 3.73, 3.8, 4.16, 4.2]}, "guest_Voronoi_volume_A3": 19.2, "largest_move_of_the_host_A": 0.12, "guest_Bader_charge_e": -0.89, "segregation_energy_eV": -0.48}}, {"form": "in place of Si, 1.5 Å from the plane", "such_places_per_nm2": 1.7, "r²SCAN": {"site_without_the_guest": {"neighbours": "5 Ti at a mean 2.60 Å, 4 Si at a mean 2.67 Å and 4 O at a mean 3.49 Å", "Voronoi_volume_A3": 14.4}, "guest_to_neighbours_A": {"Ti": [2.4, 2.49, 2.66, 2.73, 2.76], "Si": [2.6, 2.7, 2.84, 2.93, 3.18], "O": [3.07, 3.27, 3.59, 3.71]}, "guest_Voronoi_volume_A3": 15.2, "largest_move_of_the_host_A": 0.11, "guest_Bader_charge_e": -1.01, "segregation_energy_eV": -0.23}}, {"form": "in place of Si, 1.4 Å from the plane", "such_places_per_nm2": 1.7, "r²SCAN": {"site_without_the_guest": {"neighbours": "4 Si at a mean 2.55 Å, 4 Ti at a mean 2.72 Å and 4 O at a mean 3.54 Å", "Voronoi_volume_A3": 15.7}, "guest_to_neighbours_A": {"Si": [2.42, 2.71, 2.72, 2.86, 2.97], "Ti": [2.6, 2.75, 2.76, 2.76], "O": [3.14, 3.2, 3.61, 3.76]}, "guest_Voronoi_volume_A3": 16.8, "largest_move_of_the_host_A": 0.14, "guest_Bader_charge_e": -1.07, "segregation_energy_eV": -0.22}}, {"form": "in place of Si, 1.3 Å from the plane", "such_places_per_nm2": 1.7, "r²SCAN": {"site_without_the_guest": {"neighbours": "4 Si at a mean 2.55 Å and 4 Ti at a mean 2.76 Å", "Voronoi_volume_A3": 15.9}, "guest_to_neighbours_A": {"Si": [2.33, 2.72, 2.77], "Ti": [2.64, 2.74, 2.78, 2.9]}, "guest_Voronoi_volume_A3": 17.2, "largest_move_of_the_host_A": 0.16, "guest_Bader_charge_e": -1.08, "segregation_energy_eV": -0.07}}, {"form": "in place of Si, 1.4 Å from the plane", "such_places_per_nm2": 1.7, "r²SCAN": {"site_without_the_guest": {"neighbours": "4 Si at a mean 2.52 Å and 4 Ti at a mean 2.73 Å", "Voronoi_volume_A3": 15.5}, "guest_to_neighbours_A": {"Si": [2.33, 2.66, 2.7, 2.86], "Ti": [2.61, 2.65, 2.77, 2.88]}, "guest_Voronoi_volume_A3": 16.7, "largest_move_of_the_host_A": 0.16, "guest_Bader_charge_e": -1.13, "segregation_energy_eV": -0.03}}, {"form": "in place of Si, 3.4 Å from the plane", "such_places_per_nm2": 1.7, "r²SCAN": {"site_without_the_guest": {"neighbours": "6 Si at a mean 2.74 Å and 5 Ti at a mean 2.68 Å", "Voronoi_volume_A3": 14.2}, "guest_to_neighbours_A": {"Ti": [2.58, 2.64, 2.68, 2.69, 2.72], "Si": [2.61, 2.67, 2.75, 2.87, 2.89, 3.14, 3.25, 3.26]}, "guest_Voronoi_volume_A3": 14.7, "largest_move_of_the_host_A": 0.14, "guest_Bader_charge_e": -0.94, "segregation_energy_eV": 0.07}}, {"form": "off its site, 0.3 Å from the plane, towards the SiO2, with one Si site (the tightest) left empty 2.7 Å away", "such_places_per_nm2": 1.7, "r²SCAN": {"site_without_the_guest": {"neighbours": "2 O at a mean 1.71 Å", "Voronoi_volume_A3": 11.6}, "guest_off_that_site_A": 2.69, "guest_to_neighbours_A": {"Si": [2.32, 2.33], "Ti": [2.72, 2.81], "O": [2.85, 2.96, 2.97, 3.12, 3.45]}, "guest_Voronoi_volume_A3": 19.2, "largest_move_of_the_host_A": 1.19, "guest_Bader_charge_e": -0.86, "segregation_energy_eV": 0.66}}], "lowest_form": {"segregation_energy_eV": {"r²SCAN": -0.48, "PBEsol": -0.44, "RPBE": -0.47}, "agreement": "The methods agree on the sign. In r²SCAN, PBEsol and RPBE the interface binds the guest. They span 0.04 eV, or 8% of the largest."}, "cohesion": {"method": "The cell is parted between its two materials by 13 Å of vacuum, with a dipole correction, and relaxed. The change in the work of separation is the guest's energy on the faces less that in its lowest form at the interface (Rice and Wang's measure), so a positive one strengthens it and a negative one embrittles it. This is ideal brittle parting, with no plasticity, and it matters only as far as the guest gathers there. r²SCAN relaxed 4 of the potential's forms on the faces. The two materials stay joined at the cell's second interface.", "lab_check": "This sort missed its lab check, of the sign of a guest's effect on adhesion. With the guest in the lowest form that counted on either face, r²SCAN (in some cases r²SCAN+rVV10) had the right sign in 12 of 13 cases where it lowers a measured adhesion, and in 6 of 11 where it raises one (3 of 11 before we found values on oxides' faces unsound, and stopped counting them). With the guest kept on the wire's face those were 9 of 13 and 9 of 11. Most of the measurements are loose, and a bare face can be far more reactive than a real one.", "doubts": ["The bare oxygen-rich face is far more reactive than a real one, and the lowest way of pairing its oxygens wasn't searched for.", "Some of these results are doubtful; see the notes after them."], "with_the_guest_on_the_face_of_the_wire": {"form": "in place of Si, in the outermost plane of the face of TiSi2", "r²SCAN": {"site_without_the_guest": {"neighbours": "2 Si at a mean 2.34 Å and 3 Ti at a mean 2.96 Å"}, "guest_to_neighbours_A": {"Si": [2.37, 2.4], "Ti": [2.71, 2.95]}, "largest_move_of_the_host_A": 0.15, "guest_Bader_charge_e": -1.05, "change_in_work_function_eV": -0.25, "segregation_energy_eV": -1.06}, "change_in_work_of_separation_eV_per_guest": {"r²SCAN": -0.58, "PBEsol": -0.54, "RPBE": -0.59}, "at_this_coverage": {"r²SCAN": {"J_m2": -0.16, "percent_of_the_clean_work": -2.5}}, "agreement": "The methods agree on the sign. In r²SCAN, PBEsol and RPBE it lowers the work of this parting, which may not be the easiest. They span 0.05 eV, or 8% of the largest."}, "with_the_guest_on_the_face_of_the_other_material": "No value is given. That parting may be the easier one.", "notes_on_the_results": {"doubts": ["In r²SCAN, on the faces, the cell without the guest is magnetic, which may be an artefact.", "The clean TiSi2 parts more easily within itself, so this isn't where the joint would break, and its own atoms may also gain by staying on the other face.", "So its faces are metastable, and the value of a guest that disturbs them is unsure by up to about 1.6 eV."]}}, "structure": {"about": "The lowest form at the interface, relaxed in r²SCAN, in Å, from the guest outwards. The interface is normal to z.", "cell": [[7.115, 4.132, 0.0], [-7.158, 4.132, 0.0], [-1.769, 0.437, 24.259]], "atoms": "As 0.00 0.00 0.00; Si 1.09 -0.66 -2.25; Ti -1.26 0.73 -2.19; Ti 2.30 -1.37 -0.01; Si -0.04 -2.69 -0.14; Si 2.34 1.42 -0.24; Ti 0.01 2.77 0.04; Ti -2.48 -1.29 -0.10; Si -2.54 1.50 -0.13; Si -1.22 -2.00 -2.23; Si 1.14 2.15 -2.24; O 0.32 2.69 2.06; O -2.35 -1.67 2.22; O 2.57 -1.67 2.13; Si -1.41 -3.04 1.66; O 2.29 0.88 2.90; Ti 2.31 2.51 1.87; O -0.73 -0.55 4.06; O -2.76 0.80 3.06; Ti 1.12 -3.38 -2.27; Si -2.22 -0.64 3.54; Ti 3.54 0.73 -2.26; Si -3.83 0.94 1.77; Si -3.66 -0.63 -2.24; Si 2.61 -0.58 3.42; Ti 1.11 0.74 -4.36; Si -1.30 -0.65 -4.36; Si 3.53 -1.98 -2.23; O -0.66 -3.43 3.08; Si 4.66 -0.08 -0.02; Si -4.88 0.03 -0.13; Si 0.06 3.45 3.47; Si 1.16 -2.00 -4.40; Si -1.24 2.14 -4.35; O 1.67 -1.22 4.58; Si 0.22 -1.08 5.26; O -0.73 2.68 4.64; Si 3.46 -0.65 -4.38; Si 1.06 3.48 -4.38; Ti -3.66 0.74 -4.37; O 4.09 -0.61 4.05; O -3.15 -1.27 4.70; Si 3.51 2.16 -4.37; Si 5.87 -0.67 -2.19; O -0.29 -2.49 5.85; O 1.96 1.67 5.88; Si -2.20 2.97 5.28; O 0.18 -0.06 6.51; Ti -0.07 -1.31 -6.50; Si -0.12 1.43 -6.51; O -2.76 1.61 5.91; O -5.54 -0.51 4.06; Si 2.34 0.07 -6.50; Si -2.41 0.07 -6.49; Si -4.63 -1.06 5.31; Si 1.08 1.12 7.13; Ti 5.86 0.73 -4.36; Si 2.29 -2.70 -6.52; Ti 2.30 2.82 -6.50; Si -1.20 -3.02 7.09; O -4.65 -0.02 6.53; O 0.12 2.25 7.75; Si -3.68 1.11 7.15; Ti 4.70 -1.32 -6.49; Si 4.65 1.43 -6.51; O 5.01 -0.08 6.47; O -2.17 -1.88 7.69; O 2.55 -1.85 7.74; O 2.07 0.62 8.31; Si -0.08 0.09 -8.64; O -2.72 0.56 8.32; O -0.26 -3.53 8.29; Si 2.30 1.40 -8.61; Si -0.06 -2.74 -8.61; Si -2.46 1.40 -8.61; Ti 2.32 -1.31 -8.69; Ti -2.44 -1.31 -8.69; Ti -0.08 2.82 -8.69; Si -2.15 -0.82 8.92; Si 2.60 -0.77 8.94; O -0.65 -0.63 9.46; Si 0.21 3.35 8.94; Si 7.10 0.07 -6.50; Si 4.68 0.09 -8.63; Si -4.83 0.09 -8.64; O 4.11 -0.60 9.47; O 1.73 -1.23 10.20; O -0.67 2.91 10.21; O -3.03 -1.31 10.18; Si 0.21 -1.12 10.74; Si -1.03 -2.01 -10.64; Si 1.08 -0.49 -10.83; O -5.40 -0.64 9.46; Si 1.33 2.12 -10.64; Ti -1.22 0.69 -11.05; Si -2.18 3.02 10.75; Si -3.67 -0.50 -10.84; Si 3.73 -2.02 -10.64; Ti 3.53 0.69 -11.05; Ti 1.17 -3.44 -11.05; O -0.24 -2.49 11.43; Si -4.53 -1.15 10.74; O 2.11 1.63 11.43; O -2.64 1.65 11.43; O 0.09 0.02 11.92; Si 5.84 -0.50 -10.82; O -4.64 0.00 11.91; O 4.86 0.03 11.93"}, "run_times": ["relaxations with the learned potential PET-MAD, which propose the guest's sites, 3 runs (96 to 108 atoms): 63 to 316 s each on 16 vCPUs (AMD EPYC).", "r²SCAN relaxation, 18 runs (96 to 108 atoms): 93 to 1,688 s each on 8 vCPUs (AMD EPYC, Intel Xeon).", "r²SCAN single point, with a search for lower electronic states, in the DFT code, 10 runs (96 to 108 atoms): 337 to 1,370 s each on 8 vCPUs (AMD EPYC, Intel Xeon).", "PBEsol stresses of the perfect crystal, for its lattice, in the DFT code (6 atoms): 76 s on 16 vCPUs (AMD EPYC).", "PBEsol single point, with a search for lower electronic states, in the DFT code, 4 runs (96 to 108 atoms): 206 to 473 s each on 8 vCPUs (AMD EPYC, Intel Xeon).", "RPBE stresses of the perfect crystal, for its lattice, in the DFT code (6 atoms): 59 s on 16 vCPUs (AMD EPYC).", "RPBE single point, with a search for lower electronic states, in the DFT code, 4 runs (96 to 108 atoms): 172 to 679 s each on 8 vCPUs (AMD EPYC, Intel Xeon).", "r²SCAN single point, with a search for lower electronic states, in the DFT code (108 atoms): 41 s on one H200.", "r²SCAN single point, with a search for lower electronic states, in the DFT code, 2 runs (108 atoms): 416 to 1,032 s each on 16 vCPUs (AMD EPYC, AMD EPYC 9755).", "PBEsol single point, with a search for lower electronic states, in the DFT code, 2 runs (108 atoms): 370 to 833 s each on 16 vCPUs (Intel Xeon).", "PBEsol single point, with a search for lower electronic states, in the DFT code (108 atoms): 22 s on one H200.", "RPBE single point, with a search for lower electronic states, in the DFT code, 2 runs (108 atoms): 349 to 1,085 s each on 16 vCPUs (AMD EPYC, Intel Xeon).", "RPBE single point, with a search for lower electronic states, in the DFT code (108 atoms): 28 s on one H200."]}